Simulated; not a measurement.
{"formula": "MoB2", "space_group": "P6_3/mmc", "property": "relaxed structure and formation energy", "method": {"name": "r²SCAN", "program": "dft", "known_error": "On alloys and other crystals with few anions or none in our tests, it missed measured formation enthalpies by 0.05 eV per atom and volumes by 1.5% on average. Its competing phases and elements may have used one too. Put on one zero, their energies agreed within 0.13 meV per atom in nine of ten, but about one magnetic run in fifty ended in another state."}, "notes": ["A learned potential took the relaxation's first steps, and DFT finished it. No distortion of lower symmetry was looked for, except any that an order of spins or orbitals brings, so the crystal may be unstable against one.", "The hull is built from a list of measured and predicted phases of these elements, in the same method. Most of those were relaxed by a learned potential and then loosely by DFT, which in a few left the potential's cell as it was.", "In our tests the cohesive energies of 22 transition metals missed by 0.4 eV per atom on average, and a compound carries its elements' errors in proportion.", "The states at the Fermi level are averaged over about 0.1 eV.", "A label such as B1 counts that element's sites, in the structure's order.", "The formation energy is relative to bcc Mo and α-rhombohedral B."], "caution": "Some of these results are doubtful; see the notes after them.", "structure": {"cell": {"a": 3.014, "c": 13.918}, "sites": [["Mo", "4f", "1/3", "2/3", 0.6364], ["B", "2b", 0, 0, 0.25], ["B", "2c", "1/3", "2/3", 0.25], ["B", "4f", "1/3", "2/3", 0.0228]], "relaxed_in": "r²SCAN", "before_relaxation": {"source": "a calculated one from the Alexandria database", "space_group": "P6_3/mmc", "cell": {"a": 3.024, "c": 13.982}, "sites": [["Mo", "4f", "1/3", "2/3", 0.6362], ["B", "2b", 0, 0, 0.25], ["B", "2c", "1/3", "2/3", 0.25], ["B", "4f", "1/3", "2/3", 0.0226]]}}, "values": {"formation_energy_eV_per_atom": -0.446, "energy_above_hull_meV_per_atom": 0, "cohesive_energy_eV_per_atom": 6.45, "band_gap_eV": 0.0, "states_at_fermi_level_per_eV_per_atom": 0.24, "unenhanced_sommerfeld_coefficient_mJ_per_K2_per_mol_of_atoms": 0.56, "density_g_per_cm3": 7.13, "volume_Å3_per_atom": 9.12, "magnetic_order": "none", "dimensions_of_bonding": 3, "is_polar": false, "nearest_neighbours_Å": {"B–B": 1.74, "Mo–B": 2.22}, "neighbours": {"Mo": "10 B (1 at 2.22 and 9 at 2.35 Å) and 7 Mo (6 at 3.01 and 1 at 3.16 Å)", "B1": "3 B at 1.74 Å and 6 Mo at 2.35 Å", "B2": "3 B at 1.74 Å and 6 Mo at 2.35 Å", "B3": "3 B at 1.85 Å and 4 Mo (1 at 2.22 and 3 at 2.35 Å)"}, "lowest_mixture_of_other_formulas": [{"formula": "MoB3", "space_group": "R-3m", "share_of_atoms": 0.667, "formation_energy_eV_per_atom": -0.335, "structure_is_from": "the Materials Project"}, {"formula": "MoB", "space_group": "I4_1/amd", "share_of_atoms": 0.333, "formation_energy_eV_per_atom": -0.525, "structure_is_from": "the Materials Project"}], "energy_above_that_mixture_meV_per_atom": -48}, "measured": ["Measured on MoB2 (phase not stated): Sommerfeld coefficient 1.13 mJ/(K²·mol of atoms).", "Measured on MoB2 (hexagonal, P6/mmm): band gap 0 eV (metallic, no gap).", "Measured on MoB2 (phase not stated): band gap 0 eV (a metal, no gap).", "Measured on MoB2 (hexagonal, P6/mmm): cohesive energy 6.55 eV per atom (atomization energy from thermochemical data at 298 K).", "Measured on MoB2 (phase not stated): cohesive energy 446.1 kcal/mol, or 6.448 eV per atom (derived from the formation enthalpy).", "Measured on MoB2 (phase not stated): density 8 g/cm³.", "Measured on MoB2 (phase not stated): density 7.87 g/cm³.", "Measured on MoB2 (AlB2 type, P6/mmm): density 7.78 g/cm³ (X-ray density).", "Measured on MoB2 (hexagonal, P6/mmm): formation enthalpy -96.2 kJ/mol (298 K).", "Measured on MoB2 (hexagonal, P6/mmm): formation enthalpy -96.3 kJ/mol (298 K).", "Measured on MoB2 (phase not stated): formation enthalpy -23 kcal/mol (298 K).", "Measured on B2Mo (P6/mmm): volume 8.14 Å³/atom (diffraction).", "Measured on B2Mo (P6/mmm): volume 8.27 Å³/atom (diffraction)."], "notes_on_the_results": {"notes": ["Another structure of this formula, one from the Materials Project in space group R-3m, lies 3 meV per atom below the crystal, which counts as a tie, and has nearly the same volume.", "The relaxed crystal is itself among the listed phases, one built by analogy with a form of WB₂.", "No lower state came from starting with parallel spins."]}, "run_times": {"relaxation_and_ground_state": ["The learned potential PET-MAD, first guess at the structure, which DFT may not use (12 atoms): 12 s on 4 vCPUs (AMD EPYC).", "r²SCAN single point, 5 runs (12 atoms): from 6 s (432 k-points, light settings) to 12 s (1,024 k-points) on 4 vCPUs (AMD EPYC), summing to 47 s.", "r²SCAN relaxation, 2 runs (12 atoms): 6 s (432 k-points, 5 steps) and 7 s (1,024 k-points, 4 steps) on 16 vCPUs (AMD EPYC).", "r²SCAN single point with band energies (12 atoms, 507 k-points, bands at 174 k-points): 6 s on 16 vCPUs (AMD EPYC).", "Together these used 9.0 vCPU-minutes."]}}